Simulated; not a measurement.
{"formula": "PtAuAl2", "space_group": "P4mm", "property": "plasma frequency and Fermi velocity", "method": {"name": "r²SCAN", "program": "The DFT code and BoltzTraP2 26.3.1", "known_error": "In our tests on 28 metals, its plasma frequencies missed the measured ones by 13% in the median and were mostly too high, most of all in the magnets Fe and FeSn, at 1.7 and 2.6 times the measured."}, "notes": ["BoltzTraP2 interpolated the bands from 292 irreducible k-points. The sums over the Fermi surface are at 300 K, without spin–orbit coupling. The plasma frequency is Drude's, unscreened. All electrons are taken to have one mean free path λ, which isn't calculated. Correlations that make electrons heavier are left out."], "values": {"plasma_frequency_eV": 6.03, "rms_fermi_velocity_1e5_m_per_s": 9.22, "resistivity_times_mean_free_path_1e-16_ohm_m2": 13.4, "lowest_plasma_frequency_eV": 5.73, "highest_plasma_frequency_eV": 6.17, "resistivity_times_mean_free_path_along_best_axis_1e-16_ohm_m2": 12.7, "resistivity_times_mean_free_path_along_worst_axis_1e-16_ohm_m2": 14.9}, "structure": {"cell": {"a": 3.454, "c": 5.283}, "sites": [["Pt", "1a", 0, 0, 0], ["Au", "1b", 0.5, 0.5, 0.3413], ["Al", "1a", 0, 0, 0.5229], ["Al", "1b", 0.5, 0.5, 0.8362]], "relaxed_in": "r²SCAN", "starting_structure": "a calculated one from the Alexandria database"}, "ground_state": {"method": "r²SCAN", "program": "dft", "energy_above_hull_meV_per_atom": 87, "magnetic_order": "none"}, "notes_on_the_results": {"notes": ["The plasma frequency is 6.17 eV in the ab plane and 5.73 along c, with a root mean square of 6.03. On their own k-mesh, these sums have 0.26 states per eV and atom at the Fermi level.", "The resistivity times λ is 12.7 × 10⁻¹⁶ Ω m² in the ab plane and 14.9 along c, with a harmonic mean of 13.4."]}, "run_times": {"this_property": ["r²SCAN single point with band energies, 3 runs (4 atoms, 640 k-points): from 15 s (bands at 126 k-points) to 25 s (bands at 320 k-points) on 4 vCPUs (Intel Xeon), summing to 56 s.", "BoltzTraP2, band interpolation and Boltzmann transport, 2 runs (4 atoms, 2 bands): 5 s (126 irreducible k-points) and 5 s (292 irreducible k-points) on 4 vCPUs (AMD EPYC).", "Together these used 4.4 vCPU-minutes."]}}